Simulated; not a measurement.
{"formula": "Ce3Pd3Bi4", "space_group": "I-43d", "property": "relaxed structure and ground state", "method": {"name": "r²SCAN", "program": "dft", "spin_orbit_shift_from": {"band gap": "r²SCAN+SOC", "formation energy": "r²SCAN+SOC"}, "in_general": "The crystal is relaxed with density functional theory in a plane-wave PAW code, using r²SCAN, a meta-GGA functional, with spin. DFT starts from a learned potential's guess (PET-MAD or PET-OMat) where that lies near the starting structure, and from the starting structure too where the guess goes far. A few collinear magnetic orders are tried wherever a moment survives, and the relaxation keeps the starting symmetry unless such an order lowers it. All this is at 0 K, for perfectly ordered crystals, without zero-point energy, spin–orbit coupling, a Hubbard U or long-range dispersion forces."}, "notes": ["r²SCAN leaves the 4f electron of trivalent Ce at the Fermi level, which can make an insulator a metal. A partly filled 4f shell has several states in r²SCAN, and a calculation can end in one that is up to 0.1 eV per atom above the lowest."], "caution": "Some of these results are doubtful; see the notes after them.", "values": {"volume_Å3_per_atom": 25.8, "density_g_per_cm3": 10.14, "formation_energy_eV_per_atom": -0.894, "cohesive_energy_eV_per_atom": 4.23, "band_gap_eV": 0.0, "formation_energy_with_spin_orbit_eV_per_atom": -0.876, "band_gap_with_spin_orbit_eV": 0.0, "magnetic_order": "ferrimagnetic", "net_spin_moment_μB_per_formula_unit": 0.86, "largest_atomic_spin_moment_μB": 0.91}, "structure": {"cell": {"a": 10.106}, "sites": [["Ce", "12a", 0.375, 0, 0.25], ["Pd", "12b", 0.875, 0, 0.25], ["Bi", "16c", 0.0833, 0.0833, 0.0833]], "relaxed_in": "r²SCAN", "starting_structure": "a calculated one from the Materials Project", "before_relaxation": {"space_group": "I-43d", "cell": {"a": 10.017}, "sites": [["Ce", "12a", 0.375, 0, 0.25], ["Pd", "12b", 0.875, 0, 0.25], ["Bi", "16c", 0.0849, 0.0849, 0.0849]]}}, "notes_on_the_results": {"notes": ["Relaxed Ce₃Pd₃Bi₄: space group I-43d, 20 atoms in the primitive cell, 25.80 Å³ per atom, 10.14 g/cm³", "Neighbours: Ce has 4 Pd at 3.09 Å and 8 Bi at 3.50 Å. Pd has 4 Bi at 2.82 Å and 4 Ce at 3.09 Å. Bi has 3 Pd at 2.82 Å and 6 Ce at 3.50 Å. The shortest Bi–Bi distance is 3.77 Å.", "Formation energy: −0.894 eV per atom, from fcc Ce (space group Fm-3m), fcc Pd (space group Fm-3m, ferromagnetic in r²SCAN, unlike the real metal; the moments lower it by about 10 meV per atom) and rhombohedral Bi (space group R-3m).", "Magnetism: undecided, since the lowest states are too close to rank with confidence. One has opposed spins and no net moment, and the results here are for another, which is ferrimagnetic, with a net moment of 0.86 μB per formula unit (μ₀M = 0.039 T). Spins are opposed in half of the Ce–Ce pairs at 4.73 Å and in 2/3 at 5.65 Å. The moments within atomic spheres, whose radii are about 0.4 of each atom's shortest bond and so grow with it, are Ce 0.90 and −0.91 μB.", "This is the lowest state found from nine collinear starts. On the structure relaxed from parallel spins, rougher runs with fewer k-points give the states these energies in meV per Ce, by the share of Ce–Ce pairs that are opposed: this order (half at 4.71 Å and 2/3 at 5.63 Å), −75; 2/3 at 4.71 Å and half at 5.63 Å, −73; half at 4.71 Å and half at 5.63 Å, −73; half at 4.71 Å and all at 5.63 Å, −72; parallel, 0. With each relaxed and with the full k-points, this state lies 78 meV per Ce below parallel spins. The list leaves out further states, from −70 up.", "Started afresh as the opposed orders were, parallel spins lie at −68 meV per Ce too, with another filling of the orbitals. So the differences from parallel spins in the list aren't couplings of the spins and aren't counted as such, and the order is in doubt.", "This order shifts atoms by up to 0.02 Å, which is averaged out in the structure above.", "Band gap (r²SCAN): none, so it is a metal. The density of states at the Fermi level, averaged over about 0.1 eV, is 0.82 per eV per atom. Its spin polarisation is 10%, in favour of the majority spin.", "In r²SCAN it is a metal with spin–orbit coupling and without it. The coupling raises the density of states at the Fermi level by 0.12 per eV per atom, to 0.94.", "Spin moments in μB with the coupling (and without it, on the same k-mesh), given without their signs, and started from the ground state's own along c: Ce 0.89 (0.90), net 0.83 (0.85) per formula unit. Orbital moments aren't counted, and trivalent Ce's opposes its spin and is usually larger, so a small change in its spin doesn't show that the coupling matters little.", "In r²SCAN the coupling raises the formation energy by 0.018 eV per atom, to −0.876."], "on_the_method": {"caveats": ["Started afresh as the opposed orders were, parallel spins lie at −68 meV per Ce too, with another filling of the orbitals. So the differences from parallel spins in the list aren't couplings of the spins and aren't counted as such, and the order is in doubt.", "Its ground state is ferrimagnetic by opposed spins, unequal in size or number, on sites that are all alike in the starting structure."]}}, "run_times": {"this_calculation": ["r²SCAN single point, 3 runs (20 atoms): from 68 s (4×4×4 k-mesh, light settings) to 2.6 min (4×4×4 k-mesh, spin-polarised, light settings) on 4 vCPUs (AMD EPYC), summing to 6.0 min.", "r²SCAN single point, 10 runs (spin-polarised): from 1.9 min (20 atoms, 4×4×4 k-mesh, light settings) to 24 min (40 atoms, 32 k-points, light settings) on 16 vCPUs, summing to 68 min.", "r²SCAN single point, 3 runs (spin-polarised): from 20 min (20 atoms, 6×6×6 k-mesh) to 2.4 h (40 atoms, 108 k-points) on 32 vCPUs, summing to 3.2 h.", "r²SCAN relaxation, 2 runs (20 atoms, spin-polarised): 3.8 min (5×5×5 k-mesh, 6 steps) and 41 min (6×6×6 k-mesh, 2 steps) on 16 vCPUs.", "r²SCAN relaxation, 3 runs (spin-polarised): from 27 min (20 atoms, 5×5×5 k-mesh, 5 steps) to 6.6 h (40 atoms, 48 k-points, 5 steps) on 32 vCPUs, summing to 7.5 h.", "r²SCAN relaxation, with its SCF unconverged, 3 runs (spin-polarised): from 10 min (20 atoms, 5×5×5 k-mesh) to 42 min (40 atoms, 48 k-points) on 16 vCPUs (AMD EPYC), summing to 72 min.", "r²SCAN single point, with its SCF unconverged (20 atoms, 6×6×6 k-mesh, spin-polarised): 22 min on 16 vCPUs (AMD EPYC).", "r²SCAN single point, with its SCF unconverged (40 atoms, 108 k-points, spin-polarised): 4.0 h on 32 vCPUs (Intel Xeon).", "r²SCAN single point, out of memory (40 atoms, 108 k-points, spin-polarised): 4 s on 32 vCPUs (Intel Xeon).", "r²SCAN single point with band energies, with its SCF unconverged (20 atoms, 6×6×6 k-mesh, bands at 156 k-points, spin-polarised): 26 min on 16 vCPUs (AMD EPYC).", "r²SCAN single point with band energies (20 atoms, 6×6×6 k-mesh, bands at 156 k-points, spin-polarised): 56 min on 16 vCPUs (Intel Xeon).", "r²SCAN single point with density of states (20 atoms, 36 k-points, 288-point k-mesh for the density of states, spin-polarised): 30 min on 16 vCPUs (Intel Xeon).", "r²SCAN+SOC single point with density of states, with its SCF unconverged (20 atoms, 36 k-points, 288-point k-mesh for the density of states): 3.7 h on 16 vCPUs (Intel Xeon).", "r²SCAN+SOC single point with density of states (20 atoms, 36 k-points, 288-point k-mesh for the density of states): 90 min on 32 vCPUs (AMD EPYC).", "Together these used 664 vCPU-hours."]}}